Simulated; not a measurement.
{"formula": "ErCd3", "space_group": "Cmcm", "property": "orbital make-up of the electronic states", "method": {"name": "r²SCAN, with Löwdin's projections of the states", "program": "our DFT code", "known_error": "In our tests on 61 crystals, our DFT code and VASP agreed within 0.05 eV on a centre and 1 point on a share nine times in ten, but another choice of orbitals often changes a share by 10 to 60% of itself, and typically moves a centre by 0.1 eV, or by 0.3 for an early metal's d and 0.7 for a metal's p."}, "notes": ["Our DFT code projects the states on free atoms' orbitals, made orthogonal by Löwdin's method, and our own script averages over energy, so counts and shares are approximate.", "A shell's centre is the mean energy of the middle 80% of its filled states, over all its element's atoms, and its marks are the means around their 10% and 90% points. Its count includes its share of the bonds, so a formally empty shell has one too.", "In our tests against measurement (in arXiv:1505.05245 and arXiv:2007.11150), r²SCAN put the d states of Zn and Cd 1.6 to 3.2 eV too high.", "Energies are from the Fermi level, and states are counted down to −17 eV. A shell may have gaps between its marks, so its centre is a mean and needn't be a level. Weight in a distant band can pull a mark far out, and the centre too.", "Densities of states are of both spins, and are converged to about 5%, except beside narrow peaks and in dips. Those at the Fermi level are averaged over about 0.1 eV, so beside a steep edge they take in its tail.", "The d shell of Er is wide enough to take in part of the neighbours' states, so its weight in the filled states and at the Fermi level can be too high.", "The remaining notes are on the crystal's structure and ground state.", "Er is calculated as trivalent, with its 4f electrons held in the core, so their moment and levels are left out. Its PAW file is pslibrary's, regenerated with an added f projector that was set by agreement with VASP."], "caution": "Some of these results are doubtful; see the notes after them.", "structure": {"cell": {"a": 7.085, "b": 10.733, "c": 4.796}, "sites": [["Er", "4c", 0, 0.1338, 0.25], ["Cd", "4c", 0, 0.6763, 0.25], ["Cd", "8g", 0.215, 0.4053, 0.25]], "relaxed_in": "r²SCAN", "starting_structure": "a calculated one from the Materials Project"}, "values": {"filled_shells": {"Er 5d": {"electrons_per_atom": 2.8, "centre_eV": -1.72, "lower_mark_eV": -5.5, "upper_mark_eV": -0.2}, "Cd 4d": {"electrons_per_atom": 10.0, "centre_eV": -9.14, "lower_mark_eV": -9.7, "upper_mark_eV": -8.6}}, "states_at_the_fermi_level_per_eV_per_atom": 0.41, "mean_states_per_eV_per_atom_in_ranges_from_the_fermi_level": {"−1.5 to 0 eV": 0.49, "−0.3 to 0 eV": 0.5, "0 to 0.3 eV": 0.39, "0 to 1.5 eV": 0.42}, "shares_at_the_fermi_level_percent": {"Er 5d": 58, "Cd 4d": 2, "the rest": 40}, "states_at_the_fermi_level_per_eV_per_atom_of_its_element": {"Er 5d": 0.95, "Cd 4d": 0.009}}, "ground_state": {"method": "r²SCAN", "program": "our DFT code", "energy_above_hull_meV_per_atom": 0, "magnetic_order_without_4f_moments": "none"}, "notes_on_the_results": {"notes": ["Within 1.5 eV of the Fermi level the density of states, per eV and atom and averaged over about 0.1 eV, is highest (0.64) at −0.80 eV. Within 1.5 eV of the Fermi level it is lowest (0.38) at +0.70 eV.", "The rest of the states lies in shells that aren't named, such as most elements' outer s, or in no orbital, as between the atoms. At the Fermi level it is so large that the named shells are a poor description. Most metals' empty p shells aren't projected on, so their neighbours' counts and shares take in part of that weight.", "The remaining notes are on the crystal's structure and ground state.", "Learned potentials relaxed some other structures of this formula and put them higher, and DFT didn't calculate them, so one may still be lower."]}, "run_times": {"this_property": ["Our DFT code, r²SCAN single point with density of states (8 atoms, 288 k-points, 1,694-point k-mesh for the density of states): 29 s on 16 vCPUs (AMD EPYC)."]}}